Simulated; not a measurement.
{"formula": "NiPd6Ag2", "space_group": "Fmmm", "property": "magnetic ground state among collinear orders", "method": {"name": "r²SCAN", "program": "dft", "known_error": "On metals of V to Ni other than oxides and halides in our tests, it told rightly whether a magnet has a net moment or is an antiferromagnet in 82 of 96, made strong magnets' net moments 14% too large on average, and gave moments to 13 of 22 that have no magnetic order. Its competing phases and elements may have used any of our builds. Put on one zero, their energies agreed within 0.13 meV per atom in nine of ten, but about one magnetic run in fifty ended in another state."}, "notes": ["The moments are spins alone, and a site's is that within a sphere whose radius is about 0.4 of its atom's shortest bond.", "A label such as Pd1 counts that element's sites, in the structure's order.", "Moments that are too large can reverse the polarisation's sign, as they do in iron.", "In our tests r²SCAN made most magnetic metals' net moments too large, a few by over half. A weak moment can be several times too large, and even a large one may not be real."], "caution": "Some of these results are doubtful; see the notes after them.", "values": {"magnetic_order": "ferromagnetic", "kind_of_order_is_decided_in_this_method": false, "net_moment_μB_per_formula_unit": 1.97, "magnetisation_T": 0.17, "site_moments_μB": {"Ni": 1.25, "Pd1": 0.15, "Pd2": 0.13}, "spin_polarisation_at_fermi_level_percent": -29, "list_of_orders_from_another_structure_or_filling": [{"order": "spins opposed in all of the Ni–Ni pairs at 3.91 Å and half at 6.19 Å", "energy_meV_per_magnetic_atom": -43}, {"order": "parallel spins", "energy_meV_per_magnetic_atom": 0}, {"order": "spins opposed in none of the Ni–Ni pairs at 3.91 Å and half at 6.19 Å", "energy_meV_per_magnetic_atom": 3.9}, {"order": "spins opposed in none of the Ni–Ni pairs at 3.91 Å and all at 6.19 Å", "energy_meV_per_magnetic_atom": 18.9}]}, "structure": {"cell": {"a": 3.923, "b": 11.765, "c": 11.737}, "sites": [["Ni", "4a", 0, 0, 0], ["Pd", "8i", 0, 0, 0.3367], ["Pd", "16m", 0, 0.1634, 0.167], ["Ag", "8h", 0, 0.3348, 0]], "relaxed_in": "r²SCAN", "starting_structure": "a calculated one from the Alexandria database"}, "ground_state": {"method": "r²SCAN", "program": "dft", "energy_above_hull_meV_per_atom": 50}, "notes_on_the_results": {"notes": ["By their coarse meshes of k-points, the list's energies can be several meV off.", "The polarisation is averaged over about 0.1 eV, and is negative since it favours the minority spin.", "The magnetic order is undecided, since an order that lay near or below parallel spins in rougher runs has no final run on this structure. The values are for the lowest that has one.", "This is the lowest state found from six collinear starts. The list's distances and energies, per Ni, are from rougher runs with fewer k-points, on the structure to which parallel spins first relaxed. With the two compared states relaxed and with the full k-points, the best other state lies 28 meV per Ni higher. The list leaves out further states, from +11.0 up.", "Parallel spins gain 80 meV per Ni by a distortion that changes the crystal's symmetry, to which an opposed order led.", "A distortion to a lower symmetry strains the crystal by up to 0.3% and shifts atoms by up to 0.02 Å, which is averaged out in the structure that is given.", "Another order, which lay 3.9 meV per Ni above parallel spins in the rougher runs, has no final run on this state's structure. So their lead may be smaller.", "The list is from before parallel spins gained 80 meV per Ni, so its differences hold much of that gain, and aren't couplings of the spins."]}}